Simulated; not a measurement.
{"formula": "Ti2AlC", "space_group": "P6_3/mmc", "property": "magnetic order and moments", "units": {"net spin moment": "μB per formula unit"}, "notes": ["A ground state's magnetic order is among collinear orders.", "A ground state's net spin moment is of the spins alone.", "A hybrid's magnetic order is among a few collinear orders from r²SCAN's search.", "The starting structure is a calculated one from the Materials Project, with 8 atoms in the primitive cell.", "Each ground state has the lowest of a few collinear magnetic orders, which needn't be the real crystal's.", "A method without structure_from relaxed the crystal itself. Its time sums all of its runs on this crystal, with any search of magnetic orders. A method with structure_from starts from that ground state, whose runs its time leaves out, and so does one with relaxed_again_from, which then relaxes the crystal by its own method. Runs on elements and free atoms, which many crystals share, are mostly left out too. Machines differ, so like runs' times can differ severalfold. K-points are counted before symmetry."], "calculated": {"the local density approximation": [{"method": "LDA", "program": "our DFT code", "values": {"magnetic order": "none", "net spin moment": 0.0}, "vCPU_hours": 0.052, "longest_run": "Our DFT code, LDA relaxation (8 atoms, 432 k-points, 4 steps): 12 s on 4 vCPUs (Intel Xeon)"}], "GGAs": [{"method": "AM05", "program": "VASP 6.6.1", "values": {"magnetic order": "none", "net spin moment": 0.0}}, {"method": "BLYP", "program": "our DFT code", "values": {"magnetic order": "none", "net spin moment": 0.0}, "vCPU_hours": 0.069, "longest_run": "Our DFT code, BLYP relaxation (8 atoms, 432 k-points, 6 steps): 24 s on 4 vCPUs (Intel Xeon)"}, {"method": "PBE", "program": "our DFT code", "values": {"magnetic order": "none", "net spin moment": 0.0}, "vCPU_hours": 0.049, "longest_run": "Our DFT code, PBE relaxation (8 atoms, 432 k-points, 4 steps): 11 s on 4 vCPUs (Intel Xeon)"}, {"method": "PBEsol", "program": "our DFT code", "values": {"magnetic order": "none", "net spin moment": 0.0}, "vCPU_hours": 0.061, "longest_run": "Our DFT code, PBEsol relaxation (8 atoms, 432 k-points, 6 steps): 16 s on 4 vCPUs (Intel Xeon)"}, {"method": "revPBE", "program": "our DFT code", "values": {"magnetic order": "none", "net spin moment": 0.0}, "vCPU_hours": 0.077, "longest_run": "Our DFT code, revPBE relaxation (8 atoms, 432 k-points, 6 steps): 24 s on 4 vCPUs (Intel Xeon)"}, {"method": "RPBE", "program": "our DFT code", "values": {"magnetic order": "none", "net spin moment": 0.0}, "vCPU_hours": 0.059, "longest_run": "Our DFT code, RPBE relaxation (8 atoms, 432 k-points, 6 steps): 17 s on 4 vCPUs (Intel Xeon)"}], "GGAs with dispersion forces": [{"method": "BEEF-vdW", "program": "VASP 6.6.1", "values": {"magnetic order": "none", "net spin moment": 0.0}}, {"method": "optB86b-vdW", "program": "VASP 6.6.1", "values": {"magnetic order": "none", "net spin moment": 0.0}}, {"method": "optB88-vdW", "program": "VASP 6.6.1", "values": {"magnetic order": "none", "net spin moment": 0.0}}, {"method": "PBE+D3", "program": "our DFT code", "values": {"magnetic order": "none", "net spin moment": 0.0}, "vCPU_hours": 0.072, "longest_run": "Our DFT code, PBE+D3 relaxation (8 atoms, 432 k-points, 6 steps): 23 s on 4 vCPUs (Intel Xeon)"}, {"method": "rev-vdW-DF2", "program": "VASP 6.6.1", "values": {"magnetic order": "none", "net spin moment": 0.0}}, {"method": "revPBE+D3", "program": "our DFT code", "values": {"magnetic order": "none", "net spin moment": 0.0}, "vCPU_hours": 0.059, "longest_run": "Our DFT code, revPBE+D3 relaxation (8 atoms, 432 k-points, 6 steps): 23 s on 4 vCPUs (Intel Xeon)"}, {"method": "rVV10", "program": "VASP 6.6.1", "values": {"magnetic order": "none", "net spin moment": 0.0}}, {"method": "vdW-DF-cx", "program": "VASP 6.6.1", "values": {"magnetic order": "none", "net spin moment": 0.0}}, {"method": "vdW-DF2", "program": "VASP 6.6.1", "values": {"magnetic order": "none", "net spin moment": 0.0}}, {"method": "vdW-DF3-opt2", "program": "VASP 6.6.1", "values": {"magnetic order": "none", "net spin moment": 0.0}}], "meta-GGAs": [{"method": "LAK", "program": "VASP 6.6.1", "values": {"magnetic order": "none", "net spin moment": 0.0}}, {"method": "MS2", "program": "VASP 6.6.1", "values": {"magnetic order": "none", "net spin moment": 0.0}}, {"method": "OFR2", "program": "VASP 6.6.1", "values": {"magnetic order": "none", "net spin moment": 0.0}}, {"method": "revTPSS", "program": "VASP 6.6.1", "values": {"magnetic order": "none", "net spin moment": 0.0}}, {"method": "r²SCAN", "program": "our DFT code", "values": {"magnetic order": "none", "net spin moment": 0.0}, "vCPU_hours": 0.13, "longest_run": "Our DFT code, r²SCAN relaxation (8 atoms, 432 k-points, 5 steps): 37 s on 4 vCPUs (Intel Xeon)"}, {"method": "r²SCAN", "program": "VASP 6.6.1", "values": {"magnetic order": "none", "net spin moment": 0.0}}, {"method": "r²SCAN+D3", "program": "our DFT code", "values": {"magnetic order": "none", "net spin moment": 0.0}, "vCPU_hours": 0.1, "longest_run": "Our DFT code, r²SCAN+D3 relaxation (8 atoms, 432 k-points, 6 steps): 33 s on 4 vCPUs (Intel Xeon)"}, {"method": "r²SCAN+D4", "program": "our DFT code", "values": {"magnetic order": "none", "net spin moment": 0.0}, "vCPU_hours": 0.1, "longest_run": "Our DFT code, r²SCAN+D4 relaxation (8 atoms, 432 k-points, 6 steps): 24 s on 4 vCPUs (Intel Xeon)"}, {"method": "r²SCAN+rVV10", "program": "our DFT code", "values": {"magnetic order": "none", "net spin moment": 0.0}, "vCPU_hours": 0.12, "longest_run": "Our DFT code, r²SCAN+rVV10 single point (8 atoms, 128 k-points, spin-polarised): 16 s on 4 vCPUs (Intel Xeon)"}, {"method": "r²SCAN-L", "program": "VASP 6.6.1", "values": {"magnetic order": "none", "net spin moment": 0.0}}, {"method": "SCAN", "program": "VASP 6.6.1", "values": {"magnetic order": "none", "net spin moment": 0.0}}], "hybrid functionals": [{"method": "B3LYP", "program": "our DFT code", "qualified_as": {"magnetic order": "with moments that are too faint to trust"}, "values": {"magnetic order": "ferromagnetic", "net spin moment": 0.23}, "vCPU_hours": 1.5, "longest_run": "Our DFT code, B3LYP relaxation (8 atoms, 128 k-points, spin-polarised, 5 steps): 1.7 min on 16 vCPUs (AMD EPYC)"}, {"method": "HSE06", "program": "our DFT code", "values": {"magnetic order": "none", "net spin moment": 0.0}, "vCPU_hours": 1.1, "longest_run": "Our DFT code, HSE06 single point (8 atoms, 128 k-points, spin-polarised): 84 s on 16 vCPUs (AMD EPYC)"}, {"method": "HSE06+D3", "program": "our DFT code", "values": {"magnetic order": "none", "net spin moment": 0.0}, "vCPU_hours": 1.2, "longest_run": "Our DFT code, HSE06+D3 relaxation (8 atoms, 128 k-points, 6 steps): 83 s on 16 vCPUs (AMD EPYC)"}, {"method": "HSEsol", "program": "our DFT code", "values": {"magnetic order": "none", "net spin moment": 0.0}, "vCPU_hours": 0.84, "longest_run": "Our DFT code, HSEsol relaxation (8 atoms, 128 k-points, 5 steps): 64 s on 16 vCPUs (AMD EPYC)"}, {"method": "PBE0", "program": "our DFT code", "qualified_as": {"magnetic order": "with moments that are too faint to trust"}, "values": {"magnetic order": "ferromagnetic", "net spin moment": 0.23}, "vCPU_hours": 2.1, "longest_run": "Our DFT code, PBE0 relaxation (8 atoms, 128 k-points, spin-polarised, 5 steps): 2.3 min on 16 vCPUs (AMD EPYC)"}, {"method": "r²SCAN0", "program": "our DFT code", "qualified_as": {"magnetic order": "with moments that are too faint to trust"}, "values": {"magnetic order": "ferromagnetic", "net spin moment": 0.23}, "vCPU_hours": 1.7, "longest_run": "Our DFT code, r²SCAN0 relaxation (8 atoms, 128 k-points, spin-polarised, 4 steps): 2.1 min on 16 vCPUs (AMD EPYC)"}, {"method": "r²SCANh", "program": "our DFT code", "qualified_as": {"magnetic order": "with moments that are too faint to trust"}, "values": {"magnetic order": "ferromagnetic", "net spin moment": 0.22}, "vCPU_hours": 1.9, "longest_run": "Our DFT code, r²SCANh relaxation (8 atoms, 128 k-points, spin-polarised, 4 steps): 2.5 min on 16 vCPUs (AMD EPYC)"}]}}